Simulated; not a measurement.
{"formula": "Sc3Mg3PdPt2", "space_group": "P-62m", "property": "phonon-limited electrical resistivity", "method": {"name": "Harmonic phonons and their coupling to the electrons by linear response in PBEsol, with spin–orbit coupling, and then the Boltzmann equation, whose result our own script scales to the converged plasma energy", "program": "dft", "known_error": "In our tests on 16 heavy metals it gave 0.6 to 1.3 times the measured resistivities, and typically 0.85 times."}, "notes": ["Pd and Pt are ordered here on sites with like surroundings, over which a real sample may mix them at random. The resistivity is the ordered model's. Scattering by disorder is left out, and can far outweigh the phonons', so the disordered alloy's may be many times higher.", "The mesh of phonons stands for a supercell 11 Å wide. The electrons' smearing of 0.4 eV, with which the phonons were calculated, can hide a weak charge-density wave. For the sums over the Fermi surface, the phonons and their coupling were interpolated onto a much denser mesh.", "The resistivity that is given without an axis is the inverse of the conductivity's mean over directions, the mean free path is a mean too, and the plasma energy a root mean square.", "Spin fluctuations are left out, and if they are strong here they would add to the resistivity.", "In our tests on 19 superconductors, which were without spin–orbit coupling, λ in PBEsol missed the value inferred from experiment by a factor of 1.4 on average.", "It's in PBEsol since we don't run r²SCAN's linear response with spin–orbit coupling."], "caution": "Some of these results are doubtful; see the notes after them.", "values": {"resistivity_300K_microohm_cm": 120, "resistivity_by_axis_300K_microohm_cm": {"a": 190, "c": 68}, "resistivity_rise_300K_percent_per_K": 0.35, "resistivity_77K_microohm_cm": 24, "resistivity_of_8nm_wire_along_best_of_three_axes_300K_microohm_cm": 74, "current_weighted_mean_free_path_300K_nm": 1.8, "drude_lifetime_300K_fs": 5.1, "electronic_thermal_conductivity_by_wiedemann_franz_300K_W_per_m_K": 6.2, "plasma_energy_eV": 2.8, "plasma_energy_by_axis_eV": {"a": 2.2, "c": 3.8}, "root_mean_square_fermi_speed_1e6_m_per_s": 0.24, "states_of_both_spins_at_fermi_level_per_eV_per_atom": 0.97, "electron_phonon_coupling_lambda": 0.76, "transport_electron_phonon_coupling": 0.87, "phonon_energy_below_which_half_of_the_transport_coupling_lies_meV": 8.6, "phonon_energy_below_which_half_of_the_resistivity_at_77K_lies_meV": 6.2}, "structure": {"cell": {"a": 7.185, "c": 3.806}, "sites": [["Sc", "3f", 0.4131, 0, 0], ["Mg", "3g", 0.747, 0, 0.5], ["Pd", "1a", 0, 0, 0], ["Pt", "2d", "1/3", "2/3", 0.5]], "relaxed_in": "r²SCAN", "starting_structure": "a calculated one from the Open Quantum Materials Database"}, "ground_state": {"method": "r²SCAN", "program": "dft", "energy_above_hull_meV_per_atom": 14, "magnetic_order": "none"}, "notes_on_the_results": {"notes": ["The values aren't for the structure given, but for the one to which it relaxes again in PBEsol without spin–orbit coupling, where its volume is 1.9% smaller.", "The density of states is averaged over much less than 0.1 eV, and a mean over that range differs from it.", "In μΩ cm, the resistivity is 1207 times the transport coupling, λ_tr, over the square of the plasma energy in eV, times 0.98 for how fully 300 K excites the phonons, and times 0.93 for the rest: the current favours the states that scatter least, and the bands change within kT of the Fermi level. The rise with temperature and the value at 77 K are by Ziman's formula, which at 77 K lay 10 to 80% above the full Boltzmann equation in our tests.", "The mean free path is so short that a real crystal's resistivity would begin to saturate, below the value given. The wire is a square one along c, the best of three directions at right angles, whose walls scatter every electron diffusely. Wires in other directions may differ: in our two tests on cubic metals, they gave up to 7% more in NiAl, and about twice as much in ReO₃.", "The mean free path isn't scaled to the converged plasma energy, and its convergence with the mesh for the Fermi surface wasn't checked. With an eighth of the points on the mesh for the Fermi surface, the resistivity comes out 4% higher, and changes by up to 4% along single directions, and the wire's differs by 4%. The full mesh's density of states is within 3% of the converged one. The phonons' own mesh wasn't refined. At q = (0, 0, 0.5) and q = (0.5, 0, 0.5) in the reciprocal axes of the cell that is given, where a distortion would double the primitive cell, the phonons are merely interpolated, so an instability there could be missed."]}, "run_times": {"this_property": ["PBEsol single point, 2 runs (9 atoms): 10 s (96 k-points) and 21 s (637 k-points) on 4 vCPUs (Intel Xeon).", "PBEsol relaxation (9 atoms, 270 k-points, 6 steps): 25 s on 4 vCPUs (Intel Xeon).", "PBEsol+SOC DFPT electron–phonon coupling with its ground state, Boltzmann resistivity and Eliashberg equations (9 atoms, 324 k-points, 12-point q-mesh, 6,144-point fine k- and q-mesh): 31 min on 60 vCPUs (Intel Xeon).", "Together these used 31 vCPU-hours."]}}